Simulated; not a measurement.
{"material": "Ta5Ge3", "space_group": "I4/mcm (140)", "method": "Plane-wave PAW DFT in our DFT code, on a perfect, fully ordered crystal, which may really be disordered, or stable only at another pressure or temperature. The main method, r²SCAN, relaxed it at 0 K within its space group, and searched its primitive cell for a lower electronic or magnetic state. Its Fermi surface is in r²SCAN, PBEsol, LAK (the meta-GGA of Lebeda, Aschebrock and Kümmel), HSE06 and r²SCAN with spin–orbit coupling, all from that structure and any moments, with no further search. Spin–orbit coupling is left out unless it's named. The interpolated bands were cut into sheets at a row of energies, for a thermal mean at 295 K, and Chambers's formula was summed over the electrons' semiclassical orbits on them, without magnetic breakdown. Except in any section on phonons, the scattering isn't calculated. Every state is assumed to have either the same mean free path λ or the same relaxation time, whose size then cancels from the weak-field Hall coefficient. In r²SCAN, PBEsol, LAK and HSE06 the sheets are the program's coarser ones, since the run with the usual ones failed. The Hall tensors for assumed scattering in r²SCAN, PBEsol, LAK and HSE06, at 295 K, and any bands' parts of them, come instead from further runs, in which our own code summed the weak-field limit of Chambers's formula over the sheets' triangles, with no orbits. Those sheets were cut at the usual accuracy, though in PBEsol and HSE06 without the program's optional refinement.", "definitions": "The Hall tensor R is that of E = (R B) × J, and is negative for electrons. Its mean is a third of its trace. The Hall density is 1/|eR|, from that mean, and counts the carriers only for a single round pocket. ρλ is the resistivity times an equal path, and its mean is that of the mean conductivity. The Hall mobility is the size of the mean R over the mean resistivity, so in an anisotropic metal it mixes directions. It's left out where the anisotropy is extreme, or puts it above the mobility for every choice of axes. The ballistic conductance is per area of the named plane. x lies along a, y in the plane of a and b, and z at right angles to both.", "tests": "Our tests, as shares of a Hall tensor's largest component (or of 0.5e-10 m³/C, if that is more), for assumed scattering: in the main method, finer meshes and sheets moved about 4,000 metals' tensors at 0 K by a median 0.3%, about one in 100 by over 10%, and the worst by 56%. Our own sum over the triangles stands in for the orbits where the usual sheets failed, where ρλ differs over tenfold between directions, or where the tensors at 0 and 295 K lie very far apart. In PBEsol, VASP with BoltzTraP2 repeated 131 cells of up to 8 atoms within a median 2.5% for equal paths and 5% for equal times, though a tenth were over about 20% off, and the worst 73%. The finer settings moved the mean transverse magnetoresistance at 100 T nm by a median 0.3% of itself and up to 20%, where it's over 0.001%. HSE06's k-mesh is twice as coarse as the others', and neither it nor the phonons' meshes were tested.", "lab_check": "Our Hall coefficients missed their lab check, which was fixed beforehand for equal paths. In 15 nonmagnetic compounds at room temperature, two of them silicides and none an aluminide, the main method's differed from the measured ones by a median 59%, with one sign wrong, and 5 of 14 elements' signs were wrong too. For equal times the compounds' differed by 57%, with no sign wrong. With the phonons' own scattering they differed by 39%, with no sign wrong, in the 14 that gave a value. Most of the measurements are of films or were read off figures, and three doubtful ones were left out. Other studies of three of our worst misses, which we looked for only afterwards, differ from those used by up to tenfold and lie nearer to ours, so these figures may overstate our errors up to twofold.", "series": ["The Ge–Ta system: Hall coefficients", "Crystals in I4/mcm with 2+4 Ge and 2+8 X in the primitive cell: Hall coefficients", "Crystals in I4/mcm with 2+8 Ta and 2+4 X in the primitive cell: Hall coefficients"], "doubts": ["Some of these results are doubtful; see the notes after them."], "with_the_phonons'_scattering": "Its phonons weren't calculated, so its stability is unchecked too.", "Hall_coefficient_at_295_K_for_assumed_scattering_1e-10_m3_C": {"r²SCAN": {"equal_mean_free_paths": {"field along a": 2.0, "field along c": 23.5, "mean": 9.17}, "equal_relaxation_times": {"field along a": -8.44, "field along c": 11.6, "mean": -1.77}}, "PBEsol": {"equal_mean_free_paths": {"field along a": 0.776, "field along c": 15.9, "mean": 5.82}, "equal_relaxation_times": {"field along a": -9.08, "field along c": 5.39, "mean": -4.26}}, "LAK": {"equal_mean_free_paths": {"field along a": 3.3, "field along c": 29.0, "mean": 11.9}, "equal_relaxation_times": {"field along a": -6.62, "field along c": 16.6, "mean": 1.12}}, "HSE06": {"equal_mean_free_paths": {"field along a": 3.29, "field along c": 36.7, "mean": 14.4}, "equal_relaxation_times": {"field along a": -7.19, "field along c": 24.4, "mean": 3.33}}, "r²SCAN with spin–orbit coupling": {"equal_mean_free_paths": {"field along a": -6.21, "field along c": -1.15, "mean": -4.53}, "equal_relaxation_times": {"field along a": -24.9, "field along c": -9.25, "mean": -19.7}}}, "its_mean_for_equal_paths": {"sign": "The methods disagree on its sign.", "range_across_methods_1e-10_m3_C": 18.9, "as_percent_of_their_mean_size": 210.0, "equal_times_give_the_opposite_sign_in": ["r²SCAN", "PBEsol"]}, "from_that_mean": {"LAK": {"sign": "as of holes", "Hall_density_1e22_per_cm3": 0.526, "Hall_density_per_atom": 0.0866, "Hall_mobility_for_each_nm_of_path_cm2_V_s": 4.06}, "HSE06": {"sign": "as of holes", "Hall_density_1e22_per_cm3": 0.433, "Hall_density_per_atom": 0.0712, "Hall_mobility_for_each_nm_of_path_cm2_V_s": 4.76}, "r²SCAN with spin–orbit coupling": {"sign": "as of electrons", "Hall_density_1e22_per_cm3": 1.38, "Hall_density_per_atom": 0.227, "Hall_mobility_for_each_nm_of_path_cm2_V_s": 1.11}}, "by_band_in_r²SCAN_for_equal_paths": {"about": "The bands near the Fermi level, upwards in energy, but for those with next to no part. Two that a screw axis sticks together on a face of the zone count as one.", "bands": [{"percent_of_the_conductivity": 0.7, "part_of_the_mean_Hall_coefficient_1e-10_m3_C": 0.598}, {"percent_of_the_conductivity": 7.3, "part_of_the_mean_Hall_coefficient_1e-10_m3_C": 4.54}, {"percent_of_the_conductivity": 51.2, "part_of_the_mean_Hall_coefficient_1e-10_m3_C": 12.8}, {"percent_of_the_conductivity": 36.7, "part_of_the_mean_Hall_coefficient_1e-10_m3_C": -5.66}, {"percent_of_the_conductivity": 4.2, "part_of_the_mean_Hall_coefficient_1e-10_m3_C": -3.09}]}, "magnetoresistance": {"about": "The rise of the resistivity in a field, in % and to no finer than 0.001, for equal paths. It depends only on the field times the path. A mean is over fields and currents along x, y and z. These values have no lab check.", "transverse_mean": {"r²SCAN": {"100 T nm": 4.8, "1000 T nm": 81.0}, "PBEsol": {"100 T nm": 4.2, "1000 T nm": 76.0}, "LAK": {"100 T nm": 5.0, "1000 T nm": 88.0}, "HSE06": {"100 T nm": 5.0, "1000 T nm": 89.0}, "r²SCAN with spin–orbit coupling": {"100 T nm": 1.8, "1000 T nm": 63.0}}, "longitudinal_mean": {"r²SCAN": {"100 T nm": 2.4, "1000 T nm": 35.0}, "PBEsol": {"100 T nm": 2.1, "1000 T nm": 31.0}, "LAK": {"100 T nm": 2.5, "1000 T nm": 37.0}, "HSE06": {"100 T nm": 2.6, "1000 T nm": 38.0}, "r²SCAN with spin–orbit coupling": {"100 T nm": 0.91, "1000 T nm": 29.0}}, "in_r²SCAN_at_100_T_nm": {"field along x": {"current along x": 2.8, "current along y": 4.4, "current along z": 4.5}, "field along y": {"current along x": 4.4, "current along y": 2.8, "current along z": 4.5}, "field along z": {"current along x": 5.5, "current along y": 5.5, "current along z": 1.5}}}, "Fermi_surface": {"r²SCAN": {"rho_lambda_1e-16_ohm_m2": {"along a": 29.5, "along c": 23.1, "mean": 27.0}, "mean_speed_1e5_m_s": 3.46, "ballistic_conductance_1e15_S_m2": {"(001)": 0.296, "(100)": 0.253, "(110)": 0.261, "(101)": 0.296, "(111)": 0.294}}, "PBEsol": {"rho_lambda_1e-16_ohm_m2": {"along a": 26.7, "along c": 22.3, "mean": 25.0}, "mean_speed_1e5_m_s": 3.19, "ballistic_conductance_1e15_S_m2": {"(001)": 0.309, "(100)": 0.276, "(110)": 0.287, "(101)": 0.313, "(111)": 0.314}}, "LAK": {"rho_lambda_1e-16_ohm_m2": {"along a": 33.1, "along c": 23.7, "mean": 29.3}, "mean_speed_1e5_m_s": 3.69, "ballistic_conductance_1e15_S_m2": {"(001)": 0.284, "(100)": 0.231, "(110)": 0.234, "(101)": 0.28, "(111)": 0.277}}, "HSE06": {"rho_lambda_1e-16_ohm_m2": {"along a": 33.4, "along c": 25.5, "mean": 30.3}, "mean_speed_1e5_m_s": 4.14, "ballistic_conductance_1e15_S_m2": {"(001)": 0.269, "(100)": 0.226, "(110)": 0.23, "(101)": 0.266, "(111)": 0.263}}, "r²SCAN with spin–orbit coupling": {"rho_lambda_1e-16_ohm_m2": {"along a": 52.4, "along c": 28.0, "mean": 40.6}, "mean_speed_1e5_m_s": 3.06, "ballistic_conductance_1e15_S_m2": {"(001)": 0.236, "(100)": 0.157, "(110)": 0.158, "(101)": 0.221, "(111)": 0.21}}}, "at_0_K": {"Hall_coefficient_1e-10_m3_C": {"r²SCAN": {"equal_mean_free_paths": {"field along a": -2.17, "field along c": 25.7, "mean": 7.12}, "equal_relaxation_times": {"field along a": -9.57, "field along c": 14.8, "mean": -1.46}}, "r²SCAN with spin–orbit coupling": {"equal_mean_free_paths": {"field along a": -5.93, "field along c": -0.712, "mean": -4.19}, "equal_relaxation_times": {"field along a": -24.3, "field along c": -9.29, "mean": -19.3}}}, "largest_change_of_a_component_with_finer_meshes_and_sheets_in_r²SCAN": {"equal_mean_free_paths": {"1e-10_m3_C": 0.044, "percent_of_the_largest_component": 0.2}, "equal_relaxation_times": {"1e-10_m3_C": 0.035, "percent_of_the_largest_component": 0.2}}}, "copper_calculated_likewise": {"Hall_coefficient_at_295_K_1e-10_m3_C": {"with_the_phonons'_scattering": {"r²SCAN": -0.399, "PBEsol": -0.389, "RPBE": -0.477}, "equal_mean_free_paths": {"r²SCAN": -0.357, "PBEsol": -0.358, "LAK": -0.35, "HSE06": -0.375}, "equal_relaxation_times": {"r²SCAN": -0.452, "PBEsol": -0.453, "LAK": -0.444, "HSE06": -0.472}}, "transverse_magnetoresistance_at_100_T_nm_percent": {"r²SCAN": 0.027, "PBEsol": 0.027, "LAK": 0.027, "HSE06": 0.028}}, "structure_in_r²SCAN": {"conventional_cell": {"lengths_A": [10.1077, 10.1077, 5.1576], "angles_deg": [90.0, 90.0, 90.0]}, "primitive_vectors_A": [[-5.0539, 5.0539, 2.5788], [5.0539, -5.0539, 2.5788], [5.0539, 5.0539, -2.5788]], "fractional_sites": [["Ta", 0.75, 0.25, 0.5], ["Ta", 0.25, 0.75, 0.5], ["Ta", 0.2231, 0.0746, 0.2977], ["Ta", 0.7769, 0.9254, 0.7023], ["Ta", 0.0746, 0.7769, 0.8515], ["Ta", 0.9254, 0.2231, 0.1485], ["Ta", 0.7231, 0.4254, 0.1485], ["Ta", 0.2769, 0.5746, 0.8515], ["Ta", 0.5746, 0.7231, 0.2977], ["Ta", 0.4254, 0.2769, 0.7023], ["Ge", 0.25, 0.25, 0.0], ["Ge", 0.75, 0.75, 0.0], ["Ge", 0.6667, 0.1667, 0.8333], ["Ge", 0.3333, 0.8333, 0.1667], ["Ge", 0.1667, 0.3333, 0.5], ["Ge", 0.8333, 0.6667, 0.5]]}, "notes_on_the_results": {"doubts": ["In HSE06 the program warned of a possible lower state, with a gap or unpaired spins, though true metals can get that warning too. None was searched for.", "The mean Hall coefficient's sign depends on the scattering: r²SCAN's for equal paths is the opposite of that for equal times, and so may be wrong."]}, "run_times": ["r²SCAN relaxation of the crystal, with a search for lower electronic states, in our DFT code (16 atoms): 1,209 s on 32 vCPUs (AMD EPYC 9755).", "r²SCAN Fermi sheets at 295 K, with their orbits in a magnetic field, in our DFT code, in which at least one calculation stopped for want of memory: 146 s on 16 vCPUs (AMD EPYC 9R45).", "r²SCAN Fermi sheets at 295 K, with their orbits in a magnetic field, in our DFT code (16 atoms): 139 s on 16 vCPUs (AMD EPYC).", "r²SCAN Fermi sheets at 0 K, with their orbits in a magnetic field, in our DFT code, 2 runs (16 atoms): 92 to 151 s each on 16 vCPUs (AMD EPYC, Intel Xeon).", "PBEsol Fermi sheets at 295 K, with their orbits in a magnetic field, in our DFT code, in which at least one calculation stopped for want of memory: 488 s on 16 vCPUs (Intel Xeon).", "PBEsol Fermi sheets at 295 K, with their orbits in a magnetic field, in our DFT code (16 atoms): 121 s on 16 vCPUs (Intel Xeon).", "LAK Fermi sheets at 295 K, with their orbits in a magnetic field, in our DFT code, in which at least one calculation stopped for want of memory: 914 s on 16 vCPUs (Intel Xeon).", "LAK Fermi sheets at 295 K, with their orbits in a magnetic field, in our DFT code (16 atoms): 176 s on 16 vCPUs (Intel Xeon).", "HSE06 Fermi sheets at 295 K, with their orbits in a magnetic field, in our DFT code, in which at least one calculation stopped for want of memory: 335 s on 16 vCPUs (AMD EPYC).", "HSE06 Fermi sheets at 295 K, with their orbits in a magnetic field, in our DFT code (16 atoms): 140 s on 16 vCPUs (Intel Xeon).", "r²SCAN with spin–orbit coupling Fermi sheets at 295 K, with their orbits in a magnetic field, in our DFT code (16 atoms): 481 s on 16 vCPUs (AMD EPYC).", "r²SCAN with spin–orbit coupling Fermi sheets at 0 K, with their orbits in a magnetic field, in our DFT code (16 atoms): 579 s on 16 vCPUs (Intel Xeon).", "r²SCAN Fermi sheets at 295 K, for the sum over their triangles, in our DFT code (16 atoms): 753 s on 16 vCPUs (Intel Xeon 6975P-C).", "PBEsol Fermi sheets at 295 K, for the sum over their triangles, in our DFT code (16 atoms): 148 s on 16 vCPUs (Intel Xeon).", "LAK Fermi sheets at 295 K, for the sum over their triangles, in our DFT code, 2 runs (16 atoms): 96 to 894 s each on 16 vCPUs (AMD EPYC, Intel Xeon).", "HSE06 Fermi sheets at 295 K, for the sum over their triangles, in our DFT code (16 atoms): 216 s on 16 vCPUs (AMD EPYC)."]}